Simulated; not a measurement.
{"formula": "Ag8GeS6", "space_group": "Pna2_1", "property": "the band gap in LAK, TASK, mTASK or HLE17, semilocal stand-ins for a hybrid", "method": {"name": "a meta-GGA made for gaps, starting from the crystal as relaxed in r²SCAN", "program": "VASP 6.6.1", "settings": {"functional": "LAK"}, "run_in": "LAK", "in_general": "Each meta-GGA is self-consistent on the ground state's structure and magnetic order, without spin–orbit coupling. Against measured gaps, our mean signed errors for s–p semiconductors and for insulators over 4.5 eV were: TASK +0.1 and −0.5 eV, mTASK +0.4 and +0.5, LAK −0.2 and −2.4, HLE17 −0.3 and −1.7, and r²SCAN −0.6 and −2.5. All were low for oxides with empty d shells, and TASK averaged −0.7 in oxides and fluorides. VASP gives the levels, and our own scripts find the band edges. Any check in GPAW calls Libxc through a wrapper of our own for LAK and HLE17, and makes some of its PAW files afresh."}, "structure": {"cell": {"a": 15.187, "b": 7.489, "c": 10.618}, "sites": [["Ag", "4a", 0.0137, 0.0175, 0], ["Ag", "4a", 0.059, 0.2337, 0.2236], ["Ag", "4a", 0.0683, 0.5725, 0.9048], ["Ag", "4a", 0.0911, 0.6064, 0.5825], ["Ag", "4a", 0.1324, 0.2698, 0.7582], ["Ag", "4a", 0.2234, 0.0057, 0.9714], ["Ag", "4a", 0.2305, 0.8765, 0.5755], ["Ag", "4a", 0.2407, 0.6353, 0.7945], ["Ge", "4a", 0.1234, 0.7317, 0.2372], ["S", "4a", 0.004, 0.7274, 0.1164], ["S", "4a", 0.1139, 0.8259, 0.7549], ["S", "4a", 0.1204, 0.2709, -0.0056], ["S", "4a", 0.1217, 0.4942, 0.3631], ["S", "4a", 0.1276, 0.9727, 0.3612], ["S", "4a", 0.2402, 0.7286, 0.1125]], "relaxed_in": "r²SCAN", "starting_structure": "a measured one from the Crystallography Open Database"}, "values": {"band_gap_in_LAK_in_eV": 1.31, "excess_of_the_least_direct_gap_over_the_band_gap_in_LAK_in_eV": 0}, "notes_on_the_results": {"notes": ["Band gap in LAK, by VASP, on the structure that r²SCAN gave: 1.31 eV, direct, at Γ.", "Band gap in r²SCAN itself, by our DFT code in the ground state: 0.95 eV, direct, at Γ."]}, "run_times": {"this_calculation": ["VASP, LAK ground state and band-edge search (60 atoms, 16 k-points): 1.8 h on 60 vCPUs (Intel Xeon)."]}}